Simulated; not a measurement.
{"title": "On bare CuO(111), Hhfac hands one hfac to one Cu atom, while the rest of it bonds to an O atom", "sort": "barrier of a ligand's transfer to an oxide", "process": "A model of a step in thermal atomic layer etching. Materials and reagents are varied systematically, so this pair needn't be a known or workable etch.", "equation": "O* + Hhfac → O–H* + hfac*", "notation": "A star marks what is bound to the surface. Each gas is the one written molecule, though some would condense or form dimers, as those of Al and Ga do strongly. hfac is hexafluoroacetylacetonate.", "surface": "bare CuO(111). The reacting atom is one of the top Cu atoms, chosen for its low coordination. It starts with 3 O as neighbours. Only paths that hand the ligand to that atom were searched.", "series": [{"series": "On oxides, Hhfac hands one hfac to a metal atom, while the rest of it bonds to an O atom", "what_changes": "the surface", "here": "bare CuO(111)"}, {"series": "On bare CuO(111), HL hands one L to one Cu atom, while the rest of it bonds to an O atom", "what_changes": "the ligand L", "here": "hfac"}], "method": {"slab": "The slab was cut from the crystal, at r²SCAN+rVV10's lattice, as a stoichiometric and nonpolar one whose ending the learned potential PET-MAD chose. Both its sides were relaxed in r²SCAN+rVV10 before its lowest atoms were held. Its ions start in high spin, in an antiferromagnetic order. The searches for lower electronic states keep that order, and no Hubbard U is used. For this record DFT relaxed all but the 32 held atoms of the slab's 128 (Cu₆₄O₆₄), in a periodic cell of 11.49 by 12.90 Å at 111° (1.39 nm²) that is 27.5 Å high.", "dft": "Plane-wave PAW DFT, with a cutoff of 570 eV (around which the plane waves fade out), a 2×2 mesh of k-points shifted from Γ by 0.5 and 0.5 of a step, Gaussian smearing of 0.02 eV and a dipole correction. Each gas is one molecule in a box, at the same cutoff. Structures were converged on r²SCAN+rVV10's own forces, to 0.03 eV/Å unless a doubt says otherwise, by our optimiser, in which a learned potential only chooses the next point. Each energy is then a single point with a search for lower electronic states, magnetic ones included. The values in HSE06-D3(BJ), rev-vdW-DF2 and RPBE are such single points on r²SCAN+rVV10's structures, and not those methods' own minima or saddles. RPBE has no dispersion term, so can put a state that dispersion binds, as it does a large adsorbed molecule, far too high.", "search": "Paths were searched with the potential PET-MAD (PET-MAD-S 1.6, learned from r²SCAN without spin), with D3(BJ) added. From 16 choices of reacting atoms it relaxed 285 poses with the bonds half made, tried to climb from 41 of them to saddles, and drove the bonds from 20 other starts, and found 22 paths, repeats included. The choices were of these sorts: H goes to a bridging O of the same Cu atom; H goes to a bridging O that isn't bonded to that Cu atom. 2 of the lowest paths were then tried in DFT. The record gives one that runs downhill from the gas if there is one, and otherwise the lowest, preferring those without side reactions. A lower path, or another reaction altogether, may exist. Any barrier between the gas and the path's start wasn't searched for in DFT."}, "known_errors": ["This sort of step hasn't been checked against measurements on surfaces.", "A search with twice the effort and another seed led DFT to a highest saddle or a product over 0.1 eV lower in 8 of 28 repeated cases (by up to 1.19 eV), and to another sort of outcome in 3. On bare oxides alone, it found a lower one in 4 of 7. A finer k-mesh changed 14 cases' energies by 0.003 eV on average (0.4% of their mean size), and by at most 0.01.", "Molecules and crystals passed our check of the changes between like cases, against measured or tabulated enthalpies, which include the vibrations that these energies lack. r²SCAN+rVV10's mean errors, with their shares of the enthalpies' mean size, were 0.17 eV (5%) for 19 sublimations of halides, 0.10 eV (9%) for 13 gaseous dimers and adducts, 0.31 eV (33%) for 9 gas reactions that each exchange two to four F for Cl (half of it from InF₃ alone) and 0.33 eV (35%) for 4 reactions that form gaseous acetylacetonates. In the first two groups its values mostly lie above the enthalpies. On r²SCAN+rVV10's structures the four shares were 4, 8, 50 and 52% in HSE06-D3(BJ); 11, 10, 39 and 46% in rev-vdW-DF2; 43, 42, 41 and 53% in RPBE; 4, 5, 35 and 24% in ωB97M-V.", "Energies are electronic ones, extrapolated to no smearing, with no zero-point, thermal or entropy terms and no spin–orbit coupling. They hold for this slab and coverage, and the slab's size wasn't varied for this case."], "doubts": ["r²SCAN+rVV10 makes CuO's cell 10% shorter along a and 14% longer along b than measured (Crystallography Open Database, 7212242), and the slab has that lattice.", "Some of these results are doubtful; see the notes after them."], "reacting_bonds": {"site_and_mechanism": "H goes to a bridging O that isn't bonded to that Cu atom", "bonds_to_form": ["O130–Cu60", "H129–O119"], "bonds_to_break": ["H129–O142"]}, "outcome": "No barrier was found along this path. DFT followed it downhill to the reacted state. It starts 0.01 eV above the reactants apart, with the gas's nearest atom 3.1 Å from one of the surface's. The gas can also stay whole, as the adsorbed complex, and the barrier from that is unknown.", "values": [{"quantity": "barrier from the path's start to its end", "definition": "No saddle was found, in r²SCAN+rVV10. The other methods didn't test that.", "eV": {"r²SCAN+rVV10": 0.0}}, {"quantity": "adsorption energy", "definition": "The energy of the adsorbed complex less that of the reactants apart. It's negative where the gas binds, before it reacts. Only places near the reacting sites were searched.", "eV": {"r²SCAN+rVV10": -1.19, "HSE06-D3(BJ)": -0.88, "rev-vdW-DF2": -0.62, "RPBE": 0.82}, "agreement": "The slab's 3 methods with dispersion agree on the sign, and span 0.57 eV, or 48% of r²SCAN+rVV10's value. RPBE, without dispersion, has the opposite sign to r²SCAN+rVV10."}, {"quantity": "reaction energy", "definition": "The energy of the path's end less that of the reactants apart. It's negative where the step releases energy. The product is the minimum in which this path ends, and may not be the lowest.", "eV": {"r²SCAN+rVV10": -2.29, "HSE06-D3(BJ)": -2.23, "rev-vdW-DF2": -1.42, "RPBE": -0.29}, "agreement": "The slab's 3 methods with dispersion agree on the sign, and span 0.87 eV, or 38% of r²SCAN+rVV10's value. RPBE, without dispersion, has the same sign as r²SCAN+rVV10."}, {"quantity": "reaction energy once the surface has settled", "definition": "The same equation's energy, with the surface after in the lowest form that a separate search found for the ligand on that atom. It was relaxed by DFT, at a cutoff of 570 eV throughout, and no path to it was calculated. This record's doubts don't cover that form. The surface's own O may have changed sites or bonds in it.", "eV": {"r²SCAN+rVV10": -2.42, "HSE06-D3(BJ)": -2.31}, "agreement": "The slab's 2 methods with dispersion agree on the sign, and span 0.11 eV, or 5% of r²SCAN+rVV10's value."}], "notes": ["rev-vdW-DF2's values are less sure, since the program warned of the surface before the step, the path's end and the adsorbed complex (changed order, unconfirmed state, lower energy magnetic state).", "In rev-vdW-DF2 the atoms' moments differ much from r²SCAN+rVV10's in the surface before the step, the path's end and the adsorbed complex.", "RPBE's values are less sure, since the program warned of the surface before the step, the path's end and the adsorbed complex (changed order, lower energy magnetic state, unconfirmed state, unfinished search).", "In RPBE the atoms' moments differ much from r²SCAN+rVV10's in the surface before the step, the path's end and the adsorbed complex."], "states": {"about": "All of these are r²SCAN+rVV10's, unless a key names another method. An atom's number is its place in the cell, and a bonded neighbour is any atom within about 1.3 times the sum of the covalent radii, which at a saddle can be a mere contact. Energies count from the surface before the step, with any arriving gas far away. Stiff vibrations are the harmonic ones above 1300 cm⁻¹, of the atoms around the reacting bonds alone. Atoms' moments are Hirshfeld's. A slab's gap and edges are those of the whole thin slab at its k-points, surface states and underside included, so they aren't the material's own. Those points omit Γ, so they can overstate even the slab's gap, and serve only to compare states. Where a molecule has no bound empty level, its LUMO is a state of its box. The dipole is the whole cell's, and is positive where its positive end is on top.", "in_order": [{"state": "the surface before the step", "is": "a minimum", "bonded_neighbours_Å": {"Cu60": "O120 1.81, O112 1.90, O100 1.93", "O119": "Cu62 1.81, Cu63 1.89, Cu47 1.92"}, "bader_charges_e": {"Cu60": 0.99, "O119": -1.06}, "moments_muB": {"cell": 0.0, "Cu60": 0.51}, "gap_eV": {"r²SCAN+rVV10": 0.4, "HSE06-D3(BJ)": 2.13}, "band_edges_from_the_vacuum_eV": {"r²SCAN+rVV10": {"highest_filled": -5.41, "lowest_empty": -5.01}, "HSE06-D3(BJ)": {"highest_filled": -6.24, "lowest_empty": -4.11}}, "dipole_e_Å": 0.0}, {"state": "the arriving gas", "is": "a molecule of C₅H₂O₂F₆", "lengths_Å": {"H129–O142": 1.01}, "stiff_vibrations_per_cm": [1388, 1543, 1665, 2895], "bonded_neighbours_Å": {"H129": "O142 1.01", "O130": "C131 1.23", "O142": "H129 1.01, C137 1.31"}, "bader_charges_e": {"H129": 0.65, "O130": -1.15, "O142": -1.16}, "homo_lumo_gap_eV": {"r²SCAN+rVV10": 3.76, "HSE06-D3(BJ)": 4.67}}, {"state": "the adsorbed complex", "is": "a minimum off the path, the lowest that was found with the gas whole, which may lie at another site", "energy_eV": -1.19, "lengths_Å": {"H129–O142": 1.02, "O130–Cu60": 2.05, "O142–Cu45": 2.2}, "stiff_vibrations_per_cm": [1466, 1538, 2809], "bonded_neighbours_Å": {"Cu45": "O113 1.86, O101 1.92, O90 1.92, O142 2.20", "Cu60": "O120 1.89, O112 1.92, O100 1.93, O130 2.05", "H129": "O142 1.02", "O130": "C131 1.27, Cu60 2.05", "O142": "H129 1.02, C137 1.34, Cu45 2.20"}, "bader_charges_e": {"Cu45": 1.07, "Cu60": 1.1, "H129": 0.65, "O130": -1.19, "O142": -1.18, "sum over the atoms from the gas": -0.16}, "moments_muB": {"cell": 0.0, "Cu60": 0.49}, "gap_eV": {"r²SCAN+rVV10": 0.4, "HSE06-D3(BJ)": 1.85}, "dipole_e_Å": 0.18, "other_bonds_since_the_reactants": "Cu45–O142 formed"}, {"state": "the path's start", "is": "no minimum, but the point from which DFT's free relaxation began, as the potential's search placed it", "energy_eV": 0.01, "lengths_Å": {"O130–Cu60": 3.8, "H129–O119": 3.32, "H129–O142": 0.97}}, {"state": "the path's end", "is": "a minimum", "energy_eV": -2.29, "lengths_Å": {"O130–Cu60": 2.19, "H129–O119": 0.97, "H129–O142": 2.63}, "stiff_vibrations_per_cm": [1448, 1600, 3709], "bonded_neighbours_Å": {"Cu60": "O120 1.89, O100 1.94, O112 1.95, O130 2.19, O142 2.19", "O119": "H129 0.97, Cu62 1.96, Cu63 1.97, Cu47 2.04", "H129": "O119 0.97", "O130": "C131 1.25, Cu45 2.08, Cu60 2.19", "O142": "C137 1.27, Cu62 2.10, Cu60 2.19"}, "bader_charges_e": {"Cu60": 1.15, "O119": -1.17, "H129": 0.6, "O130": -1.19, "O142": -1.2, "sum over the atoms from the gas": -0.17}, "moments_muB": {"cell": 0.0, "Cu60": 0.56}, "gap_eV": {"r²SCAN+rVV10": 0.37, "HSE06-D3(BJ)": 2.06}, "dipole_e_Å": 0.23, "other_bonds_since_the_reactants": "Cu45–O130, Cu60–O142 and Cu62–O142 formed"}]}, "structures": {"about": "Positions in Å of the reacting groups and the atoms that hold them, with the vacuum along +z. The minima and saddles are r²SCAN+rVV10's. The slab is periodic in its plane, so two bonded atoms may be printed a cell apart.", "the path's start": "Cu45 -3.65 9.60 13.65; Cu47 0.36 6.70 13.70; Cu60 -0.81 9.62 13.63; Cu62 2.07 9.59 13.60; Cu63 3.25 6.71 13.73; O100 -0.85 9.40 11.70; O112 -0.50 11.46 13.28; O119 1.82 7.88 14.14; O120 -1.05 7.89 14.13; H129 0.18 8.03 17.02; O130 -3.06 9.89 16.67; C131 -3.30 9.48 17.79; C132 -4.66 9.82 18.45; F133 -5.38 10.65 17.72; F134 -5.38 8.69 18.64; F135 -4.47 10.38 19.66; C136 -2.45 8.66 18.64; C137 -1.22 8.24 18.30; C138 -0.41 7.37 19.26; F139 -1.18 6.74 20.15; F140 0.29 6.46 18.57; F141 0.47 8.12 19.94; O142 -0.61 8.57 17.18; H143 -2.85 8.35 19.60", "the path's end": "Cu45 -3.56 9.66 13.65; Cu47 0.37 6.62 13.68; Cu60 -0.79 9.70 13.64; Cu62 1.97 9.73 13.73; Cu63 3.36 6.66 13.71; O100 -0.85 9.43 11.72; O112 -0.52 11.57 13.17; O119 1.89 7.85 14.27; O120 -0.98 7.86 14.04; H129 1.90 7.85 15.24; O130 -2.25 10.08 15.21; C131 -2.08 9.67 16.39; C132 -3.34 9.20 17.14; F133 -4.46 9.65 16.55; F134 -3.39 7.87 17.19; F135 -3.34 9.65 18.41; C136 -0.87 9.60 17.08; C137 0.37 9.83 16.48; C138 1.63 9.64 17.34; F139 1.40 9.74 18.65; F140 2.13 8.39 17.12; F141 2.58 10.51 17.00; O142 0.60 10.14 15.28; H143 -0.89 9.32 18.12"}, "notes_on_the_results": {"doubts": ["At the path's start the molecule's own hydrogen bond is already open. The barrier to that opening wasn't calculated, so this doesn't show that the gas reacts with none."]}, "run_times": ["search for a molecule's low forms with the learned potential OrbMol-v2 (15 atoms): 82 s on 8 vCPUs (AMD EPYC).", "search for the step's paths with the learned potential PET-MAD and D3(BJ) (143 atoms): 7,868 s on 16 vCPUs (AMD EPYC).", "r²SCAN+rVV10 relaxation, with the learned potential PET-MAD choosing the steps, 10 runs (128 to 143 atoms): 198 to 1,022 s each on 32 vCPUs (AMD EPYC, Intel Xeon).", "r²SCAN+rVV10 single point, with a search for lower electronic states, 12 runs (128 to 143 atoms): 386 to 1,068 s each on 32 vCPUs (AMD EPYC, Intel Xeon).", "r²SCAN+rVV10 relaxation of a molecule in the DFT code, with the learned potential PET-MAD choosing the steps (15 atoms): 44 s on 8 vCPUs (AMD EPYC).", "r²SCAN+rVV10 single point of a molecule in the DFT code, with a search for lower electronic states (15 atoms): 38 s on 8 vCPUs (AMD EPYC).", "r²SCAN+rVV10 search for saddles and their ends in the DFT code, with the learned potential PET-MAD choosing the steps (143 atoms): 8,813 s on 32 vCPUs (AMD EPYC).", "rev-vdW-DF2 single point of a molecule in the DFT code, with a search for lower electronic states (15 atoms): 22 s on 8 vCPUs (AMD EPYC).", "RPBE single point of a molecule in the DFT code, with a search for lower electronic states (15 atoms): 12 s on 8 vCPUs (AMD EPYC).", "HSE06-D3(BJ) single point of a molecule in the DFT code, with a search for lower electronic states, 2 runs (15 atoms): 17 to 19 s each on one H200.", "rev-vdW-DF2 single point, with a search for lower electronic states, 2 runs (128 to 143 atoms): 1,757 to 5,864 s each on 32 vCPUs (AMD EPYC, Intel Xeon).", "RPBE single point, with a search for lower electronic states, 2 runs (128 to 143 atoms): 2,203 to 4,202 s each on 32 vCPUs (AMD EPYC, Intel Xeon).", "HSE06-D3(BJ) single point, with a search for lower electronic states (128 atoms): 51 s on one H100.", "rev-vdW-DF2 single points on 2 structures in the DFT code, with a search for lower electronic states (143 atoms): 9,133 s on 32 vCPUs (Intel Xeon).", "RPBE single points on 2 structures in the DFT code, with a search for lower electronic states (143 atoms): 9,354 s on 32 vCPUs (AMD EPYC).", "HSE06-D3(BJ) single points on 2 structures in the DFT code, with a search for lower electronic states (143 atoms): 118 s on one H100.", "r²SCAN+rVV10 force constants by finite differences in the DFT code, 3 runs (128 to 143 atoms): 3,125 to 8,854 s each on 32 vCPUs (AMD EPYC, Intel Xeon).", "r²SCAN+rVV10 force constants by finite differences in the DFT code (15 atoms): 146 s on 8 vCPUs (AMD EPYC).", "search for low forms with the learned potential PET-MAD and D3(BJ), 4 runs (129 to 143 atoms): 1,378 to 3,415 s each on 16 vCPUs (AMD EPYC, Intel Xeon).", "search for low forms with the learned potential PET-MAD and D3(BJ) (128 atoms): 2,122 s on 32 vCPUs (AMD EPYC).", "anneals by molecular dynamics, and relaxations with a learned potential, and not DFT (143 atoms): 114 s on one shared H100.", "HSE06-D3(BJ) single point, with a search for lower electronic states (143 atoms): 46 s on one H200.", "r²SCAN+rVV10 relaxation of a molecule in the DFT code, with the learned potential OrbMol-v2 choosing the steps (15 atoms): 27 s on 16 vCPUs (AMD EPYC).", "r²SCAN+rVV10 single point of a molecule in the DFT code, with a search for lower electronic states (15 atoms): 29 s on 16 vCPUs (AMD EPYC).", "rev-vdW-DF2 single point of a molecule in the DFT code, with a search for lower electronic states (15 atoms): 20 s on 16 vCPUs (AMD EPYC).", "RPBE single point of a molecule in the DFT code, with a search for lower electronic states (15 atoms): 13 s on 16 vCPUs (AMD EPYC).", "ωB97M-V single point of a molecule in the DFT code, with a search for lower electronic states (15 atoms): 22 s on one H200."]}